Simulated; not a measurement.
{"material": "Sb in Ru", "family": "solutes and basal stacking faults in ruthenium and titanium", "design": {"metal": "Ru", "solute": "Sb"}, "subject": "A solute's effect on the basal stacking fault I₂ of an hcp metal", "method": "The DFT code: r²SCAN with PAW at 420 eV and Gaussian smearing of 0.2 eV, extrapolated to none. Periodic stacks of six basal layers of four atoms, with and without the intrinsic fault I₂, have their atoms relaxed in a fixed cell, on a mesh of 17×17×6 k-points in Ru and 15×15×6 in Ti. A solute's volume comes from the stress in a crystal of 96 atoms, which the learned potential PET-OMat (for Ru) or PET-MAD (for Ti) relaxes first. V, Cr, Mn, Fe and Co are given a starting spin. If that potential finds that a rattle lowers any stack with the solute, all four start from its rattled minima, on a coarser mesh.", "check_against_measurements": {"summary": "No measured slope was found for any hcp metal, so the checks are on others. Five solutes' slopes in Cu and Ag were off by 60% of their size, and the ratio between two pure fcc metals' faults by about 30%. A sixth slope, of Mg in Al (Kritzinger 1967), whose measured change is within its own error, was missed by 36 mJ/m² for each at.%. The one hcp metal with a measured fault, Co, came out with the wrong sign (−75 mJ/m², against 27, Korner 1983), and so isn't offered.", "properties": {"slope of the stacking-fault energy": {"bar": "unchecked", "least_change_taken_as_resolved": "20 mJ/m² per at.%"}}}, "limits": "All is at 0 K. The solute takes the place of a metal atom and lies at random, so it doesn't gather at the fault, and whether it would dissolve or precipitate isn't tested. Each solute has six images of itself two bond lengths away in its layer, with their spins parallel, and the slope is that between 0 and 4.2 at.%. A solute with spin starts from one state in each cell, and no lower one is sought.", "values": [{"property": "volume that one dissolved atom adds", "value": 5.921, "unit": "Å³"}, {"property": "stacking-fault energy of the pure metal", "value": 702.062, "unit": "mJ/m²"}, {"property": "slope of the stacking-fault energy", "value": -41.805, "unit": "mJ/m² per at.%"}], "report": "Ru is hcp here, with a = 2.704 Å, c = 4.262 Å and a bulk modulus of 339 GPa.\nIn the grain, Sb (in place of one Ru, 12 neighbours at 2.71–2.76 Å and the next at 3.79) changes the volume by +5.92 Å³, or +44% of one Ru atom's. The learned potential PET-OMat relaxed that cell, and r²SCAN relaxed it further.\nAt 0 K, the intrinsic stacking fault of pure Ru costs 702.1 mJ/m². With Sb as a quarter of the first, second or third layer from the fault, it costs 313.7, 528.1 or 741.8. Their mean, 527.9, stands for a random solution of 4.2 at.%, at that solution's own volume, so each at.% changes the fault's energy by -41.81 mJ/m².", "cells": [{"cell": "clean grain", "k_mesh": [5, 5, 5], "energy_eV": -565507.420461315, "stress_GPa": [[-0.1759, 0.0, -0.0], [0.0, -0.1759, -0.0], [-0.0, -0.0, -0.1115]], "total_site_moment_bohr_magnetons": 0.0, "start_made_by": "the ideal lattice", "start_angstrom": {"symbols": ["Ru", "Ru", "Ru", "Ru", "Ru", "Ru", "Ru", "Ru", "Ru", "Ru", "Ru", "Ru", "Ru", "Ru", "Ru", "Ru", "Ru", "Ru", "Ru", "Ru", "Ru", "Ru", "Ru", "Ru", "Ru", "Ru", "Ru", "Ru", "Ru", "Ru", "Ru", "Ru", "Ru", "Ru", "Ru", "Ru", "Ru", "Ru", "Ru", "Ru", "Ru", "Ru", "Ru", "Ru", "Ru", "Ru", "Ru", "Ru", "Ru", "Ru", "Ru", "Ru", "Ru", "Ru", "Ru", "Ru", "Ru", "Ru", "Ru", "Ru", "Ru", "Ru", "Ru", "Ru", "Ru", "Ru", "Ru", "Ru", "Ru", "Ru", "Ru", "Ru", "Ru", "Ru", "Ru", "Ru", "Ru", "Ru", "Ru", "Ru", "Ru", "Ru", "Ru", "Ru", "Ru", "Ru", "Ru", "Ru", "Ru", "Ru", "Ru", "Ru", "Ru", "Ru", "Ru", "Ru"], "cell": [[10.8148, 0.0, 0.0], [-5.4074, 9.365892, 0.0], [0.0, 0.0, 12.7848]], "positions": [[0.0, 0.0, 0.0], [0.0, 1.560982, 2.1308], [0.0, 0.0, 4.2616], [0.0, 1.560982, 6.3924], [0.0, 0.0, 8.5232], [0.0, 1.560982, 10.654], [-1.35185, 2.341473, 0.0], [-1.35185, 3.902455, 2.1308], [-1.35185, 2.341473, 4.2616], [-1.35185, 3.902455, 6.3924], [-1.35185, 2.341473, 8.5232], [-1.35185, 3.902455, 10.654], [-2.7037, 4.682946, 0.0], [-2.7037, 6.243928, 2.1308], [-2.7037, 4.682946, 4.2616], [-2.7037, 6.243928, 6.3924], [-2.7037, 4.682946, 8.5232], [-2.7037, 6.243928, 10.654], [-4.05555, 7.024419, 0.0], [-4.05555, 8.585401, 2.1308], [-4.05555, 7.024419, 4.2616], [-4.05555, 8.585401, 6.3924], [-4.05555, 7.024419, 8.5232], [-4.05555, 8.585401, 10.654], [2.7037, 0.0, 0.0], [2.7037, 1.560982, 2.1308], [2.7037, 0.0, 4.2616], [2.7037, 1.560982, 6.3924], [2.7037, 0.0, 8.5232], [2.7037, 1.560982, 10.654], [1.35185, 2.341473, 0.0], [1.35185, 3.902455, 2.1308], [1.35185, 2.341473, 4.2616], [1.35185, 3.902455, 6.3924], [1.35185, 2.341473, 8.5232], [1.35185, 3.902455, 10.654], [0.0, 4.682946, 0.0], [0.0, 6.243928, 2.1308], [0.0, 4.682946, 4.2616], [0.0, 6.243928, 6.3924], [0.0, 4.682946, 8.5232], [0.0, 6.243928, 10.654], [-1.35185, 7.024419, 0.0], [-1.35185, 8.585401, 2.1308], [-1.35185, 7.024419, 4.2616], [-1.35185, 8.585401, 6.3924], [-1.35185, 7.024419, 8.5232], [-1.35185, 8.585401, 10.654], [5.4074, 0.0, 0.0], [5.4074, 1.560982, 2.1308], [5.4074, 0.0, 4.2616], [5.4074, 1.560982, 6.3924], [5.4074, 0.0, 8.5232], [5.4074, 1.560982, 10.654], [4.05555, 2.341473, 0.0], [4.05555, 3.902455, 2.1308], [4.05555, 2.341473, 4.2616], [4.05555, 3.902455, 6.3924], [4.05555, 2.341473, 8.5232], [4.05555, 3.902455, 10.654], [2.7037, 4.682946, 0.0], [2.7037, 6.243928, 2.1308], [2.7037, 4.682946, 4.2616], [2.7037, 6.243928, 6.3924], [2.7037, 4.682946, 8.5232], [2.7037, 6.243928, 10.654], [1.35185, 7.024419, 0.0], [1.35185, 8.585401, 2.1308], [1.35185, 7.024419, 4.2616], [1.35185, 8.585401, 6.3924], [1.35185, 7.024419, 8.5232], [1.35185, 8.585401, 10.654], [8.1111, 0.0, 0.0], [8.1111, 1.560982, 2.1308], [8.1111, 0.0, 4.2616], [8.1111, 1.560982, 6.3924], [8.1111, 0.0, 8.5232], [8.1111, 1.560982, 10.654], [6.75925, 2.341473, 0.0], [6.75925, 3.902455, 2.1308], [6.75925, 2.341473, 4.2616], [6.75925, 3.902455, 6.3924], [6.75925, 2.341473, 8.5232], [6.75925, 3.902455, 10.654], [5.4074, 4.682946, 0.0], [5.4074, 6.243928, 2.1308], [5.4074, 4.682946, 4.2616], [5.4074, 6.243928, 6.3924], [5.4074, 4.682946, 8.5232], [5.4074, 6.243928, 10.654], [4.05555, 7.024419, 0.0], [4.05555, 8.585401, 2.1308], [4.05555, 7.024419, 4.2616], [4.05555, 8.585401, 6.3924], [4.05555, 7.024419, 8.5232], [4.05555, 8.585401, 10.654]]}, "relaxed_by_dft_angstrom": {"symbols": ["Ru", "Ru", "Ru", "Ru", "Ru", "Ru", "Ru", "Ru", "Ru", "Ru", "Ru", "Ru", "Ru", "Ru", "Ru", "Ru", "Ru", "Ru", "Ru", "Ru", "Ru", "Ru", "Ru", "Ru", "Ru", "Ru", "Ru", "Ru", "Ru", "Ru", "Ru", "Ru", "Ru", "Ru", "Ru", "Ru", "Ru", "Ru", "Ru", "Ru", "Ru", "Ru", "Ru", "Ru", "Ru", "Ru", "Ru", "Ru", "Ru", "Ru", "Ru", "Ru", "Ru", "Ru", "Ru", "Ru", "Ru", "Ru", "Ru", "Ru", "Ru", "Ru", "Ru", "Ru", "Ru", "Ru", "Ru", "Ru", "Ru", "Ru", "Ru", "Ru", "Ru", "Ru", "Ru", "Ru", "Ru", "Ru", "Ru", "Ru", "Ru", "Ru", "Ru", "Ru", "Ru", "Ru", "Ru", "Ru", "Ru", "Ru", "Ru", "Ru", "Ru", "Ru", "Ru", "Ru"], "cell": [[10.8148, 0.0, 0.0], [-5.4074, 9.365892, 0.0], [0.0, 0.0, 12.7848]], "positions": [[-0.0, -0.0, -0.0], [0.0, 1.560982, 2.1308], [-0.0, -0.0, 4.2616], [0.0, 1.560982, 6.3924], [-0.0, -0.0, 8.5232], [0.0, 1.560982, 10.654], [-1.35185, 2.341473, -0.0], [-1.35185, 3.902455, 2.1308], [-1.35185, 2.341473, 4.2616], [-1.35185, 3.902455, 6.3924], [-1.35185, 2.341473, 8.5232], [-1.35185, 3.902455, 10.654], [-2.7037, 4.682946, -0.0], [-2.7037, 6.243928, 2.1308], [-2.7037, 4.682946, 4.2616], [-2.7037, 6.243928, 6.3924], [-2.7037, 4.682946, 8.5232], [-2.7037, 6.243928, 10.654], [-4.05555, 7.024419, -0.0], [-4.05555, 8.585401, 2.1308], [-4.05555, 7.024419, 4.2616], [-4.05555, 8.585401, 6.3924], [-4.05555, 7.024419, 8.5232], [-4.05555, 8.585401, 10.654], [2.7037, -0.0, -0.0], [2.7037, 1.560982, 2.1308], [2.7037, -0.0, 4.2616], [2.7037, 1.560982, 6.3924], [2.7037, -0.0, 8.5232], [2.7037, 1.560982, 10.654], [1.35185, 2.341473, -0.0], [1.35185, 3.902455, 2.1308], [1.35185, 2.341473, 4.2616], [1.35185, 3.902455, 6.3924], [1.35185, 2.341473, 8.5232], [1.35185, 3.902455, 10.654], [-0.0, 4.682946, -0.0], [0.0, 6.243928, 2.1308], [-0.0, 4.682946, 4.2616], [0.0, 6.243928, 6.3924], [-0.0, 4.682946, 8.5232], [0.0, 6.243928, 10.654], [-1.35185, 7.024419, -0.0], [-1.35185, 8.585401, 2.1308], [-1.35185, 7.024419, 4.2616], [-1.35185, 8.585401, 6.3924], [-1.35185, 7.024419, 8.5232], [-1.35185, 8.585401, 10.654], [5.4074, -0.0, -0.0], [5.4074, 1.560982, 2.1308], [5.4074, -0.0, 4.2616], [5.4074, 1.560982, 6.3924], [5.4074, -0.0, 8.5232], [5.4074, 1.560982, 10.654], [4.05555, 2.341473, -0.0], [4.05555, 3.902455, 2.1308], [4.05555, 2.341473, 4.2616], [4.05555, 3.902455, 6.3924], [4.05555, 2.341473, 8.5232], [4.05555, 3.902455, 10.654], [2.7037, 4.682946, -0.0], [2.7037, 6.243928, 2.1308], [2.7037, 4.682946, 4.2616], [2.7037, 6.243928, 6.3924], [2.7037, 4.682946, 8.5232], [2.7037, 6.243928, 10.654], [1.35185, 7.024419, -0.0], [1.35185, 8.585401, 2.1308], [1.35185, 7.024419, 4.2616], [1.35185, 8.585401, 6.3924], [1.35185, 7.024419, 8.5232], [1.35185, 8.585401, 10.654], [8.1111, -0.0, -0.0], [8.1111, 1.560982, 2.1308], [8.1111, -0.0, 4.2616], [8.1111, 1.560982, 6.3924], [8.1111, -0.0, 8.5232], [8.1111, 1.560982, 10.654], [6.75925, 2.341473, -0.0], [6.75925, 3.902455, 2.1308], [6.75925, 2.341473, 4.2616], [6.75925, 3.902455, 6.3924], [6.75925, 2.341473, 8.5232], [6.75925, 3.902455, 10.654], [5.4074, 4.682946, -0.0], [5.4074, 6.243928, 2.1308], [5.4074, 4.682946, 4.2616], [5.4074, 6.243928, 6.3924], [5.4074, 4.682946, 8.5232], [5.4074, 6.243928, 10.654], [4.05555, 7.024419, -0.0], [4.05555, 8.585401, 2.1308], [4.05555, 7.024419, 4.2616], [4.05555, 8.585401, 6.3924], [4.05555, 7.024419, 8.5232], [4.05555, 8.585401, 10.654]]}}, {"cell": "grain with one Sb", "site": "in place of one Ru, 12 neighbours at 2.71–2.76 Å and the next at 3.79", "energy_from_the_grain_eV": 0.0, "k_mesh": [5, 5, 5], "energy_eV": -566115.0221916375, "stress_GPa": [[-1.53, -0.0, -0.0], [-0.0, -1.53, -0.0], [-0.0, -0.0, -2.0518]], "total_site_moment_bohr_magnetons": 0.0, "start_made_by": "relaxation in the learned potential PET-OMat", "start_angstrom": {"symbols": ["Sb", "Ru", "Ru", "Ru", "Ru", "Ru", "Ru", "Ru", "Ru", "Ru", "Ru", "Ru", "Ru", "Ru", "Ru", "Ru", "Ru", "Ru", "Ru", "Ru", "Ru", "Ru", "Ru", "Ru", "Ru", "Ru", "Ru", "Ru", "Ru", "Ru", "Ru", "Ru", "Ru", "Ru", "Ru", "Ru", "Ru", "Ru", "Ru", "Ru", "Ru", "Ru", "Ru", "Ru", "Ru", "Ru", "Ru", "Ru", "Ru", "Ru", "Ru", "Ru", "Ru", "Ru", "Ru", "Ru", "Ru", "Ru", "Ru", "Ru", "Ru", "Ru", "Ru", "Ru", "Ru", "Ru", "Ru", "Ru", "Ru", "Ru", "Ru", "Ru", "Ru", "Ru", "Ru", "Ru", "Ru", "Ru", "Ru", "Ru", "Ru", "Ru", "Ru", "Ru", "Ru", "Ru", "Ru", "Ru", "Ru", "Ru", "Ru", "Ru", "Ru", "Ru", "Ru", "Ru"], "cell": [[10.8148, 0.0, 0.0], [-5.4074, 9.365892, 0.0], [0.0, 0.0, 12.7848]], "positions": [[0.000944, 0.003896, 0.004883], [0.000944, 1.598626, 2.193288], [0.000944, 0.003896, 4.261359], [0.000944, 1.56235, 6.397283], [0.000944, 0.003896, 8.533207], [0.000944, 1.598626, 10.601278], [-1.39264, 2.391894, 0.004883], [-1.352236, 3.909239, 2.14645], [-1.358519, 2.350706, 4.280651], [-1.35113, 3.910462, 6.397283], [-1.358519, 2.350706, 8.513915], [-1.352236, 3.909239, 10.648116], [-2.694527, 4.691593, 0.004883], [-2.70092, 6.245228, 2.14645], [-2.702897, 4.686761, 4.269264], [-2.699308, 6.245575, 6.397283], [-2.702897, 4.686761, 8.525302], [-2.70092, 6.245228, 10.648116], [-4.035181, 6.96891, 0.004883], [-4.02538, 8.572424, 2.193288], [-4.053791, 7.019054, 4.280651], [-4.056795, 8.590561, 6.397283], [-4.053791, 7.019054, 8.513915], [-4.02538, 8.572424, 10.601278], [2.765803, 0.016777, 0.004883], [2.704673, 1.564895, 2.142949], [2.713072, 0.007822, 4.280651], [2.706079, 1.565707, 6.397283], [2.713072, 0.007822, 8.513915], [2.704673, 1.564895, 10.651617], [1.394528, 2.391894, 0.004883], [1.354125, 3.909239, 2.14645], [1.360407, 2.350706, 4.280651], [1.353019, 3.910462, 6.397283], [1.360407, 2.350706, 8.513915], [1.354125, 3.909239, 10.648116], [0.000944, 4.68101, 0.004883], [0.000944, 6.247824, 2.135016], [0.000944, 4.690323, 4.268609], [0.000944, 6.247824, 6.397283], [0.000944, 4.690323, 8.525957], [0.000944, 6.247824, 10.65955], [-1.355957, 7.031232, 0.004883], [-1.34774, 8.589006, 2.14645], [-1.347891, 7.026575, 4.268609], [-1.347234, 8.587437, 6.397283], [-1.347891, 7.026575, 8.525957], [-1.34774, 8.589006, 10.648116], [5.408344, -0.005606, 0.004883], [5.408344, 1.566042, 2.139408], [5.408344, 0.004059, 4.269264], [5.408344, 1.566635, 6.397283], [5.408344, 0.004059, 8.525302], [5.408344, 1.566042, 10.655159], [4.055318, 2.34469, 0.004883], [4.057502, 3.90577, 2.139408], [4.055679, 2.344899, 4.267641], [4.058016, 3.905473, 6.397283], [4.055679, 2.344899, 8.526925], [4.057502, 3.90577, 10.655159], [2.696415, 4.691593, 0.004883], [2.702808, 6.245228, 2.14645], [2.704785, 4.686761, 4.269264], [2.701196, 6.245575, 6.397283], [2.704785, 4.686761, 8.525302], [2.702808, 6.245228, 10.648116], [1.357845, 7.031232, 0.004883], [1.349628, 8.589006, 2.14645], [1.349779, 7.026575, 4.268609], [1.349122, 8.587437, 6.397283], [1.349779, 7.026575, 8.525957], [1.349628, 8.589006, 10.648116], [8.050885, 0.016777, 0.004883], [8.112015, 1.564895, 2.142949], [8.103616, 0.007822, 4.280651], [8.110609, 1.565707, 6.397283], [8.103616, 0.007822, 8.513915], [8.112015, 1.564895, 10.651617], [6.76137, 2.34469, 0.004883], [6.759186, 3.90577, 2.139408], [6.76101, 2.344899, 4.267641], [6.758673, 3.905473, 6.397283], [6.76101, 2.344899, 8.526925], [6.759186, 3.90577, 10.655159], [5.408344, 4.688201, 0.004883], [5.408344, 6.24779, 2.142949], [5.408344, 4.687784, 4.267641], [5.408344, 6.246168, 6.397283], [5.408344, 4.687784, 8.526925], [5.408344, 6.24779, 10.651617], [4.037069, 6.96891, 0.004883], [4.027268, 8.572424, 2.193288], [4.055679, 7.019054, 4.280651], [4.058683, 8.590561, 6.397283], [4.055679, 7.019054, 8.513915], [4.027268, 8.572424, 10.601278]]}, "relaxed_by_dft_angstrom": {"symbols": ["Sb", "Ru", "Ru", "Ru", "Ru", "Ru", "Ru", "Ru", "Ru", "Ru", "Ru", "Ru", "Ru", "Ru", "Ru", "Ru", "Ru", "Ru", "Ru", "Ru", "Ru", "Ru", "Ru", "Ru", "Ru", "Ru", "Ru", "Ru", "Ru", "Ru", "Ru", "Ru", "Ru", "Ru", "Ru", "Ru", "Ru", "Ru", "Ru", "Ru", "Ru", "Ru", "Ru", "Ru", "Ru", "Ru", "Ru", "Ru", "Ru", "Ru", "Ru", "Ru", "Ru", "Ru", "Ru", "Ru", "Ru", "Ru", "Ru", "Ru", "Ru", "Ru", "Ru", "Ru", "Ru", "Ru", "Ru", "Ru", "Ru", "Ru", "Ru", "Ru", "Ru", "Ru", "Ru", "Ru", "Ru", "Ru", "Ru", "Ru", "Ru", "Ru", "Ru", "Ru", "Ru", "Ru", "Ru", "Ru", "Ru", "Ru", "Ru", "Ru", "Ru", "Ru", "Ru", "Ru"], "cell": [[10.8148, 0.0, 0.0], [-5.4074, 9.365892, 0.0], [0.0, 0.0, 12.7848]], "positions": [[0.000944, 0.003896, 0.004883], [0.000944, 1.599308, 2.196238], [0.000944, 0.003896, 4.267175], [0.000944, 1.565976, 6.397283], [0.000944, 0.003896, 8.527391], [0.000944, 1.599308, 10.598328], [-1.391764, 2.390936, 0.004883], [-1.35379, 3.907421, 2.145627], [-1.361274, 2.352317, 4.28009], [-1.352515, 3.910699, 6.397283], [-1.361274, 2.352317, 8.514476], [-1.35379, 3.907421, 10.648939], [-2.696568, 4.690415, 0.004883], [-2.703272, 6.244792, 2.145627], [-2.70332, 4.686517, 4.271112], [-2.699795, 6.244257, 6.397283], [-2.70332, 4.686517, 8.523454], [-2.703272, 6.244792, 10.648939], [-4.035573, 6.970148, 0.004883], [-4.024789, 8.572082, 2.196238], [-4.053774, 7.015863, 4.28009], [-4.053655, 8.588749, 6.397283], [-4.053774, 7.015863, 8.514476], [-4.024789, 8.572082, 10.598328], [2.764535, 0.016497, 0.004883], [2.706741, 1.566089, 2.142643], [2.715845, 0.009402, 4.28009], [2.705589, 1.565424, 6.397283], [2.715845, 0.009402, 8.514476], [2.706741, 1.566089, 10.651923], [1.393652, 2.390936, 0.004883], [1.355678, 3.907421, 2.145627], [1.363162, 2.352317, 4.28009], [1.354403, 3.910699, 6.397283], [1.363162, 2.352317, 8.514476], [1.355678, 3.907421, 10.648939], [0.000944, 4.677796, 0.004883], [0.000944, 6.247824, 2.134258], [0.000944, 4.689001, 4.265227], [0.000944, 6.247824, 6.397283], [0.000944, 4.689001, 8.529339], [0.000944, 6.247824, 10.660308], [-1.358741, 7.032839, 0.004883], [-1.348538, 8.59126, 2.145627], [-1.349037, 7.027236, 4.265227], [-1.346336, 8.588517, 6.397283], [-1.349037, 7.027236, 8.529339], [-1.348538, 8.59126, 10.648939], [5.408344, -0.003249, 0.004883], [5.408344, 1.56486, 2.138497], [5.408344, 0.004548, 4.271112], [5.408344, 1.567054, 6.397283], [5.408344, 0.004548, 8.523454], [5.408344, 1.56486, 10.656069], [4.051906, 2.342721, 0.004883], [4.056478, 3.90636, 2.138497], [4.054256, 2.344078, 4.265388], [4.058378, 3.905264, 6.397283], [4.054256, 2.344078, 8.529178], [4.056478, 3.90636, 10.656069], [2.698456, 4.690415, 0.004883], [2.70516, 6.244792, 2.145627], [2.705208, 4.686517, 4.271112], [2.701684, 6.244257, 6.397283], [2.705208, 4.686517, 8.523454], [2.70516, 6.244792, 10.648939], [1.360629, 7.032839, 0.004883], [1.350426, 8.59126, 2.145627], [1.350925, 7.027236, 4.265227], [1.348224, 8.588517, 6.397283], [1.350925, 7.027236, 8.529339], [1.350426, 8.59126, 10.648939], [8.052153, 0.016497, 0.004883], [8.109947, 1.566089, 2.142643], [8.100844, 0.009402, 4.28009], [8.111099, 1.565424, 6.397283], [8.100844, 0.009402, 8.514476], [8.109947, 1.566089, 10.651923], [6.764782, 2.342721, 0.004883], [6.76021, 3.90636, 2.138497], [6.762432, 2.344078, 4.265388], [6.75831, 3.905264, 6.397283], [6.762432, 2.344078, 8.529178], [6.76021, 3.90636, 10.656069], [5.408344, 4.69214, 0.004883], [5.408344, 6.245403, 2.142643], [5.408344, 4.689426, 4.265388], [5.408344, 6.246733, 6.397283], [5.408344, 4.689426, 8.529178], [5.408344, 6.245403, 10.651923], [4.037461, 6.970148, 0.004883], [4.026677, 8.572082, 2.196238], [4.055662, 7.015863, 4.28009], [4.055544, 8.588749, 6.397283], [4.055662, 7.015863, 8.514476], [4.026677, 8.572082, 10.598328]]}}, {"cell": "close-packed stack, pure, with no fault", "k_mesh": [17, 17, 6], "energy_eV": -141376.86864928063, "stress_GPa": [[-0.0061, -0.0, -0.0], [-0.0, -0.0061, 0.0], [-0.0, 0.0, -0.0593]], "total_site_moment_bohr_magnetons": 0.0, "start_made_by": "the ideal lattice", "start_angstrom": {"symbols": ["Ru", "Ru", "Ru", "Ru", "Ru", "Ru", "Ru", "Ru", "Ru", "Ru", "Ru", "Ru", "Ru", "Ru", "Ru", "Ru", "Ru", "Ru", "Ru", "Ru", "Ru", "Ru", "Ru", "Ru"], "cell": [[5.408, 0.0, 0.0], [2.704, 4.683465, 0.0], [0.0, 0.0, 12.786]], "positions": [[0.0, 0.0, 0.0], [6.76, 3.902888, 2.131], [1.352, 2.341733, 0.0], [5.408, 1.561155, 2.131], [2.704, 0.0, 0.0], [4.056, 3.902888, 2.131], [4.056, 2.341733, 0.0], [2.704, 1.561155, 2.131], [0.0, 0.0, 4.262], [6.76, 3.902888, 6.393], [1.352, 2.341733, 4.262], [5.408, 1.561155, 6.393], [2.704, 0.0, 4.262], [4.056, 3.902888, 6.393], [4.056, 2.341733, 4.262], [2.704, 1.561155, 6.393], [0.0, 0.0, 8.524], [6.76, 3.902888, 10.655], [1.352, 2.341733, 8.524], [5.408, 1.561155, 10.655], [2.704, 0.0, 8.524], [4.056, 3.902888, 10.655], [4.056, 2.341733, 8.524], [2.704, 1.561155, 10.655]]}, "relaxed_by_dft_angstrom": {"symbols": ["Ru", "Ru", "Ru", "Ru", "Ru", "Ru", "Ru", "Ru", "Ru", "Ru", "Ru", "Ru", "Ru", "Ru", "Ru", "Ru", "Ru", "Ru", "Ru", "Ru", "Ru", "Ru", "Ru", "Ru"], "cell": [[5.408, 0.0, 0.0], [2.704, 4.683465, 0.0], [0.0, 0.0, 12.786]], "positions": [[-0.0, 0.0, -0.0], [6.76, 3.902888, 2.131], [1.352, 2.341733, -0.0], [5.408, 1.561155, 2.131], [2.704, 0.0, -0.0], [4.056, 3.902888, 2.131], [4.056, 2.341733, -0.0], [2.704, 1.561155, 2.131], [-0.0, 0.0, 4.262], [6.76, 3.902888, 6.393], [1.352, 2.341733, 4.262], [5.408, 1.561155, 6.393], [2.704, 0.0, 4.262], [4.056, 3.902888, 6.393], [4.056, 2.341733, 4.262], [2.704, 1.561155, 6.393], [-0.0, 0.0, 8.524], [6.76, 3.902888, 10.655], [1.352, 2.341733, 8.524], [5.408, 1.561155, 10.655], [2.704, 0.0, 8.524], [4.056, 3.902888, 10.655], [4.056, 2.341733, 8.524], [2.704, 1.561155, 10.655]]}}, {"cell": "close-packed stack, pure, with a fault", "k_mesh": [17, 17, 6], "energy_eV": -141375.7587891387, "stress_GPa": [[0.8181, -0.0008, 0.0001], [-0.0008, 0.8171, -0.0001], [0.0001, -0.0001, -4.6224]], "total_site_moment_bohr_magnetons": 0.0, "start_made_by": "the ideal lattice", "start_angstrom": {"symbols": ["Ru", "Ru", "Ru", "Ru", "Ru", "Ru", "Ru", "Ru", "Ru", "Ru", "Ru", "Ru", "Ru", "Ru", "Ru", "Ru", "Ru", "Ru", "Ru", "Ru", "Ru", "Ru", "Ru", "Ru"], "cell": [[5.408, 0.0, 0.0], [2.704, 4.683465, 0.0], [-1.352, 0.780578, 12.786]], "positions": [[0.0, 0.0, 0.0], [6.76, 3.902888, 2.131], [1.352, 2.341733, 0.0], [5.408, 1.561155, 2.131], [2.704, 0.0, 0.0], [4.056, 3.902888, 2.131], [4.056, 2.341733, 0.0], [2.704, 1.561155, 2.131], [2.704, 4.683465, 4.262], [1.352, 3.902888, 6.393], [1.352, 2.341733, 4.262], [0.0, 1.561155, 6.393], [5.408, 4.683465, 4.262], [4.056, 3.902888, 6.393], [4.056, 2.341733, 4.262], [2.704, 1.561155, 6.393], [2.704, 4.683465, 8.524], [1.352, 3.902888, 10.655], [1.352, 2.341733, 8.524], [0.0, 1.561155, 10.655], [5.408, 4.683465, 8.524], [4.056, 3.902888, 10.655], [4.056, 2.341733, 8.524], [2.704, 1.561155, 10.655]]}, "relaxed_by_dft_angstrom": {"symbols": ["Ru", "Ru", "Ru", "Ru", "Ru", "Ru", "Ru", "Ru", "Ru", "Ru", "Ru", "Ru", "Ru", "Ru", "Ru", "Ru", "Ru", "Ru", "Ru", "Ru", "Ru", "Ru", "Ru", "Ru"], "cell": [[5.408, 0.0, 0.0], [2.704, 4.683465, 0.0], [-1.352, 0.780578, 12.786]], "positions": [[3.4e-05, -2e-05, 0.042559], [6.760016, 3.902878, 2.158645], [1.352034, 2.341713, 0.042559], [5.408016, 1.561146, 2.158645], [2.704034, -2e-05, 0.042559], [4.056016, 3.902878, 2.158645], [4.056034, 2.341713, 0.042559], [2.704016, 1.561146, 2.158645], [2.704011, 4.683459, 4.260442], [1.351989, 3.902894, 6.394558], [1.352011, 2.341726, 4.260442], [-1.1e-05, 1.561162, 6.394558], [5.408011, 4.683459, 4.260442], [4.055989, 3.902894, 6.394558], [4.056011, 2.341726, 4.260442], [2.703989, 1.561162, 6.394558], [2.703984, 4.683475, 8.496355], [1.351966, 3.902908, 10.612441], [1.351984, 2.341742, 8.496355], [-3.4e-05, 1.561175, 10.612441], [5.407984, 4.683475, 8.496355], [4.055966, 3.902908, 10.612441], [4.055984, 2.341742, 8.496355], [2.703966, 1.561175, 10.612441]]}}, {"cell": "close-packed stack, one Sb, with no fault", "k_mesh": [17, 17, 6], "energy_eV": -141984.27197007142, "stress_GPa": [[0.3261, -0.0, -0.0], [-0.0, 0.3261, -0.0], [-0.0, -0.0, -1.2913]], "total_site_moment_bohr_magnetons": 0.0, "start_made_by": "the ideal lattice", "start_angstrom": {"symbols": ["Sb", "Ru", "Ru", "Ru", "Ru", "Ru", "Ru", "Ru", "Ru", "Ru", "Ru", "Ru", "Ru", "Ru", "Ru", "Ru", "Ru", "Ru", "Ru", "Ru", "Ru", "Ru", "Ru", "Ru"], "cell": [[5.44, 0.0, 0.0], [2.72, 4.711178, 0.0], [0.0, 0.0, 12.861]], "positions": [[0.0, 0.0, 0.0], [6.8, 3.925982, 2.1435], [1.36, 2.355589, 0.0], [5.44, 1.570393, 2.1435], [2.72, 0.0, 0.0], [4.08, 3.925982, 2.1435], [4.08, 2.355589, 0.0], [2.72, 1.570393, 2.1435], [0.0, 0.0, 4.287], [6.8, 3.925982, 6.4305], [1.36, 2.355589, 4.287], [5.44, 1.570393, 6.4305], [2.72, 0.0, 4.287], [4.08, 3.925982, 6.4305], [4.08, 2.355589, 4.287], [2.72, 1.570393, 6.4305], [0.0, 0.0, 8.574], [6.8, 3.925982, 10.7175], [1.36, 2.355589, 8.574], [5.44, 1.570393, 10.7175], [2.72, 0.0, 8.574], [4.08, 3.925982, 10.7175], [4.08, 2.355589, 8.574], [2.72, 1.570393, 10.7175]]}, "relaxed_by_dft_angstrom": {"symbols": ["Sb", "Ru", "Ru", "Ru", "Ru", "Ru", "Ru", "Ru", "Ru", "Ru", "Ru", "Ru", "Ru", "Ru", "Ru", "Ru", "Ru", "Ru", "Ru", "Ru", "Ru", "Ru", "Ru", "Ru"], "cell": [[5.44, 0.0, 0.0], [2.72, 4.711178, 0.0], [0.0, 0.0, 12.861]], "positions": [[-0.0, 0.0, -0.0], [6.778368, 3.913492, 2.219924], [1.380272, 2.343885, -0.0], [5.44, 1.595372, 2.219924], [2.72, 0.023409, -0.0], [4.101632, 3.913492, 2.219924], [4.059728, 2.343885, -0.0], [2.72, 1.570393, 2.159571], [-0.0, 0.0, 4.301621], [6.802653, 3.927513, 6.4305], [1.373851, 2.347592, 4.31245], [5.44, 1.56733, 6.4305], [2.72, 0.015994, 4.31245], [4.077347, 3.927513, 6.4305], [4.066149, 2.347592, 4.31245], [2.72, 1.570393, 6.4305], [-0.0, 0.0, 8.559379], [6.778368, 3.913492, 10.641076], [1.373851, 2.347592, 8.54855], [5.44, 1.595372, 10.641076], [2.72, 0.015994, 8.54855], [4.101632, 3.913492, 10.641076], [4.066149, 2.347592, 8.54855], [2.72, 1.570393, 10.701429]]}}, {"cell": "close-packed stack, one Sb in layer 1 from a fault", "k_mesh": [17, 17, 6], "energy_eV": -141983.77019491096, "stress_GPa": [[0.7734, -0.0259, -0.0208], [-0.0259, 0.7435, 0.012], [-0.0208, 0.012, -4.4872]], "total_site_moment_bohr_magnetons": 0.0, "start_made_by": "the ideal lattice", "start_angstrom": {"symbols": ["Sb", "Ru", "Ru", "Ru", "Ru", "Ru", "Ru", "Ru", "Ru", "Ru", "Ru", "Ru", "Ru", "Ru", "Ru", "Ru", "Ru", "Ru", "Ru", "Ru", "Ru", "Ru", "Ru", "Ru"], "cell": [[5.44, 0.0, 0.0], [2.72, 4.711178, 0.0], [-1.36, 0.785196, 12.861]], "positions": [[0.0, 0.0, 0.0], [6.8, 3.925982, 2.1435], [1.36, 2.355589, 0.0], [5.44, 1.570393, 2.1435], [2.72, 0.0, 0.0], [4.08, 3.925982, 2.1435], [4.08, 2.355589, 0.0], [2.72, 1.570393, 2.1435], [2.72, 4.711178, 4.287], [1.36, 3.925982, 6.4305], [1.36, 2.355589, 4.287], [-0.0, 1.570393, 6.4305], [5.44, 4.711178, 4.287], [4.08, 3.925982, 6.4305], [4.08, 2.355589, 4.287], [2.72, 1.570393, 6.4305], [2.72, 4.711178, 8.574], [1.36, 3.925982, 10.7175], [1.36, 2.355589, 8.574], [-0.0, 1.570393, 10.7175], [5.44, 4.711178, 8.574], [4.08, 3.925982, 10.7175], [4.08, 2.355589, 8.574], [2.72, 1.570393, 10.7175]]}, "relaxed_by_dft_angstrom": {"symbols": ["Sb", "Ru", "Ru", "Ru", "Ru", "Ru", "Ru", "Ru", "Ru", "Ru", "Ru", "Ru", "Ru", "Ru", "Ru", "Ru", "Ru", "Ru", "Ru", "Ru", "Ru", "Ru", "Ru", "Ru"], "cell": [[5.44, 0.0, 0.0], [2.72, 4.711178, 0.0], [-1.36, 0.785196, 12.861]], "positions": [[0.000274, -0.000158, -0.020291], [6.790538, 3.920705, 2.238284], [1.34759, 2.362754, 0.042086], [5.439839, 1.581226, 2.238284], [2.720083, -0.015325, 0.039992], [4.090797, 3.919748, 2.240925], [4.093314, 2.36318, 0.039992], [2.720612, 1.57004, 2.167571], [2.721261, 4.71045, 4.307468], [1.361018, 3.93046, 6.434978], [1.368487, 2.350689, 4.320271], [-0.003369, 1.567272, 6.434978], [5.439217, 4.719829, 4.312751], [4.080141, 3.9259, 6.444316], [4.072117, 2.351942, 4.312751], [2.724719, 1.567668, 6.411148], [2.722349, 4.709822, 8.520846], [1.355414, 3.861382, 10.61428], [1.360163, 2.355495, 8.538087], [0.053652, 1.606664, 10.61428], [5.437204, 4.712544, 8.531882], [4.085183, 3.922989, 10.683956], [4.077419, 2.357328, 8.531882], [2.661977, 1.603892, 10.609285]]}}, {"cell": "close-packed stack, one Sb in layer 2 from a fault", "k_mesh": [17, 17, 6], "energy_eV": -141983.42720370274, "stress_GPa": [[0.9395, -0.095, -0.0526], [-0.095, 0.8298, 0.0304], [-0.0526, 0.0304, -5.1027]], "total_site_moment_bohr_magnetons": 0.0, "start_made_by": "the ideal lattice", "start_angstrom": {"symbols": ["Ru", "Sb", "Ru", "Ru", "Ru", "Ru", "Ru", "Ru", "Ru", "Ru", "Ru", "Ru", "Ru", "Ru", "Ru", "Ru", "Ru", "Ru", "Ru", "Ru", "Ru", "Ru", "Ru", "Ru"], "cell": [[5.44, 0.0, 0.0], [2.72, 4.711178, 0.0], [-1.36, 0.785196, 12.861]], "positions": [[0.0, 0.0, 0.0], [6.8, 3.925982, 2.1435], [1.36, 2.355589, 0.0], [5.44, 1.570393, 2.1435], [2.72, 0.0, 0.0], [4.08, 3.925982, 2.1435], [4.08, 2.355589, 0.0], [2.72, 1.570393, 2.1435], [2.72, 4.711178, 4.287], [1.36, 3.925982, 6.4305], [1.36, 2.355589, 4.287], [-0.0, 1.570393, 6.4305], [5.44, 4.711178, 4.287], [4.08, 3.925982, 6.4305], [4.08, 2.355589, 4.287], [2.72, 1.570393, 6.4305], [2.72, 4.711178, 8.574], [1.36, 3.925982, 10.7175], [1.36, 2.355589, 8.574], [-0.0, 1.570393, 10.7175], [5.44, 4.711178, 8.574], [4.08, 3.925982, 10.7175], [4.08, 2.355589, 8.574], [2.72, 1.570393, 10.7175]]}, "relaxed_by_dft_angstrom": {"symbols": ["Ru", "Sb", "Ru", "Ru", "Ru", "Ru", "Ru", "Ru", "Ru", "Ru", "Ru", "Ru", "Ru", "Ru", "Ru", "Ru", "Ru", "Ru", "Ru", "Ru", "Ru", "Ru", "Ru", "Ru"], "cell": [[5.44, 0.0, 0.0], [2.72, 4.711178, 0.0], [-1.36, 0.785196, 12.861]], "positions": [[0.054396, 0.041121, -0.045471], [6.801094, 3.925351, 2.137527], [1.351586, 2.287921, -0.045471], [5.415474, 1.584553, 2.172116], [2.658752, 0.035362, -0.046236], [4.081248, 3.896068, 2.173065], [4.085926, 2.352168, 0.032869], [2.746531, 1.584269, 2.173065], [2.7402, 4.722561, 4.357728], [1.362164, 3.924732, 6.427991], [1.360242, 2.332403, 4.357728], [-0.010038, 1.576188, 6.463583], [5.421063, 4.722111, 4.36677], [4.080698, 3.912786, 6.456146], [4.08205, 2.354406, 4.316714], [2.731777, 1.576386, 6.456146], [2.716891, 4.708916, 8.539797], [1.336033, 3.939819, 10.647792], [1.360405, 2.359413, 8.539797], [0.008452, 1.565513, 10.711376], [5.440909, 4.710653, 8.550567], [4.103667, 3.948371, 10.667898], [4.078036, 2.356723, 8.530607], [2.712443, 1.538702, 10.667898]]}}, {"cell": "close-packed stack, one Sb in layer 3 from a fault", "k_mesh": [17, 17, 6], "energy_eV": -141983.0853218927, "stress_GPa": [[1.1626, -0.0085, 0.0381], [-0.0085, 1.1528, -0.022], [0.0381, -0.022, -5.9969]], "total_site_moment_bohr_magnetons": 0.0, "start_made_by": "the ideal lattice", "start_angstrom": {"symbols": ["Ru", "Ru", "Ru", "Ru", "Ru", "Ru", "Ru", "Ru", "Sb", "Ru", "Ru", "Ru", "Ru", "Ru", "Ru", "Ru", "Ru", "Ru", "Ru", "Ru", "Ru", "Ru", "Ru", "Ru"], "cell": [[5.44, 0.0, 0.0], [2.72, 4.711178, 0.0], [-1.36, 0.785196, 12.861]], "positions": [[0.0, 0.0, 0.0], [6.8, 3.925982, 2.1435], [1.36, 2.355589, 0.0], [5.44, 1.570393, 2.1435], [2.72, 0.0, 0.0], [4.08, 3.925982, 2.1435], [4.08, 2.355589, 0.0], [2.72, 1.570393, 2.1435], [2.72, 4.711178, 4.287], [1.36, 3.925982, 6.4305], [1.36, 2.355589, 4.287], [-0.0, 1.570393, 6.4305], [5.44, 4.711178, 4.287], [4.08, 3.925982, 6.4305], [4.08, 2.355589, 4.287], [2.72, 1.570393, 6.4305], [2.72, 4.711178, 8.574], [1.36, 3.925982, 10.7175], [1.36, 2.355589, 8.574], [-0.0, 1.570393, 10.7175], [5.44, 4.711178, 8.574], [4.08, 3.925982, 10.7175], [4.08, 2.355589, 8.574], [2.72, 1.570393, 10.7175]]}, "relaxed_by_dft_angstrom": {"symbols": ["Ru", "Ru", "Ru", "Ru", "Ru", "Ru", "Ru", "Ru", "Sb", "Ru", "Ru", "Ru", "Ru", "Ru", "Ru", "Ru", "Ru", "Ru", "Ru", "Ru", "Ru", "Ru", "Ru", "Ru"], "cell": [[5.44, 0.0, 0.0], [2.72, 4.711178, 0.0], [-1.36, 0.785196, 12.861]], "positions": [[0.01128, -0.006512, 0.04895], [6.783293, 3.916739, 2.103447], [1.344667, 2.364442, 0.009894], [5.439652, 1.589483, 2.103447], [2.709943, -0.019443, 0.012997], [4.099103, 3.914953, 2.102424], [4.09181, 2.374021, 0.012997], [2.720512, 1.570097, 2.155635], [2.718872, 4.711829, 4.297237], [1.339148, 3.91626, 6.503359], [1.379675, 2.34423, 4.283752], [-0.002006, 1.593312, 6.503359], [5.438709, 4.733947, 4.283369], [4.099718, 3.914598, 6.5056], [4.059636, 2.345323, 4.283369], [2.720481, 1.570115, 6.452031], [2.718405, 4.712099, 8.560089], [1.350272, 3.898696, 10.672012], [1.371925, 2.348704, 8.568688], [0.018766, 1.59246, 10.672012], [5.441729, 4.725888, 8.567409], [4.092956, 3.918502, 10.68374], [4.068125, 2.346736, 8.567409], [2.703329, 1.580018, 10.656773]]}}], "run_times": ["r²SCAN lattice constants in the DFT code (2 atoms): 54 s on 16 vCPUs (Intel Xeon).", "r²SCAN equation of state in the DFT code (2 atoms): 19 s on 16 vCPUs (AMD EPYC).", "vibrations with the learned potential PET-OMat (96 atoms): 56 s on 16 vCPUs (AMD EPYC).", "search for sites, and vibrations, with the learned potential PET-OMat (96 atoms): 55 s on 16 vCPUs (AMD EPYC).", "r²SCAN relaxation, 4 runs (24 to 96 atoms): 39 to 235 s each on 16 vCPUs (AMD EPYC, Intel Xeon).", "r²SCAN relaxation, 4 runs (24 atoms): 171 to 830 s each on 60 vCPUs (AMD EPYC).", "search for states of lower symmetry with the learned potential PET-OMat (24 atoms): 16 s on 16 vCPUs (AMD EPYC)."]}